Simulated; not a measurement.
{"formula": "BeO", "space_group": "P6_3mc", "property": "core-level shift in X-ray photoemission", "of": {"line": "O 1s", "reference": "IrO₂, in space group 136"}, "method": {"name": "r²SCAN without spin–orbit coupling, with a core electron taken out of one atom in a supercell of 96 atoms, and the valence electrons relaxed (ΔSCF). Our own script subtracts the reference crystal's result", "program": "VASP 6.6.1, with our DFT code and pydefect 0.10.1 for a charged supercell's images", "known_error": "In our tests on 16 lines of oxides with a gap, 11 shifts were 0.4 to 1.5 eV above the measured ones, by 1.1 on average, and the others, which were Ti's and those of the narrow-gap Bi₂O₂Se, were up to 0.8 below them."}, "notes": ["The hole leaves the supercell charged. The screening part includes a correction of +0.80 eV for its periodic images, with the electrons' permittivity of 2.9 to 3.0 that our DFT code gives in r²SCAN.", "Counted from the valence band's top, as the known error's measurements of such crystals are too, a shift tells as much of that top as of the atom's charge. Counted from the Fermi level, as most spectra are, the line would lie higher by up to that top's real distance from the conduction band. The top is r²SCAN's, whose error differs between kinds of state, so a small shift between two crystals with unlike tops may be the functional's.", "A positive shift is a higher binding energy than the reference's. The initial-state part is from the level's depth in the ground state, and the screening part is positive where the hole is screened less well than in the reference. Satellites, vibrations and surfaces are left out.", "The level's depth is from the crystal's own cell, and the screening part from two runs of the supercell with the same settings, with the hole and without. There the hole's atom is a species of its own, and the others may have softer PAW files.", "The reference was calculated at its measured structure.", "The remaining notes are on the crystal's structure and ground state.", "The gap in r²SCAN is typically 20 to 30% too narrow, by our tests."], "structure": {"cell": {"a": 2.691, "c": 4.37}, "sites": [["Be", "2b", "1/3", "2/3", 0], ["O", "2b", "1/3", "2/3", 0.3777]], "relaxed_in": "r²SCAN", "starting_structure": "a measured one from the Crystallography Open Database"}, "values": {"binding_energy_from_the_valence_band_top_eV": 528.83, "binding_energy_shift_eV": -1.17, "initial_state_part_eV": -4.17, "screening_part_eV": 3.0, "counted_from": "the valence band's top", "reference_counted_from": "the Fermi level"}, "ground_state": {"method": "r²SCAN", "program": "our DFT code", "energy_above_hull_meV_per_atom": 0, "magnetic_order": "none"}, "run_times": {"this_property": ["Our DFT code, r²SCAN DFPT permittivity and Born charges with their ground state (4 atoms, 486 k-points, 486-point k-mesh for the density and further k-points of its own for the field's response): 4 s on 4 vCPUs (AMD EPYC).", "pydefect, image-charge correction: 1 s on 4 vCPUs (AMD EPYC).", "Its runs, timed or not, include those on its reference."]}}